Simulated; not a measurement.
{"formula": "Er2Zn17", "space_group": "R-3m", "property": "Bader charges", "method": {"name": "r²SCAN, with Bader's analysis of the density", "program": "our DFT code", "known_error": "In our tests on ten compounds of lanthanides with 4f in the core, our DFT code's charge on the lanthanide was 0.03 to 0.08 e higher than VASP's, and no other element's differed by more."}, "notes": ["Sites are numbered by element in the order of the structure's list, and are given only where an element's atoms differ by 0.05 e or more.", "A Bader charge is not an oxidation state: in a salt it's usually smaller, and in an alloy it also counts how the atoms share the space.", "Our own script averages the atoms' charges, and gives any maximum of the density on a bond between two like atoms of a non-metal or metalloid to those atoms.", "Electrons between the atoms, as in an electride, count as an atom's unless the density has a maximum there.", "The remaining notes are on the crystal's structure and ground state.", "Er is calculated as trivalent, with its 4f electrons held in the core, so their moment and levels are left out. Its PAW file is pslibrary's, regenerated with an added f projector that was set by agreement with VASP."], "values": {"mean_charges_e": {"Er": 1.55, "Zn": -0.18}, "charges_of_unlike_sites_e": {"Zn1": -0.13, "Zn2": -0.14, "Zn3": -0.19, "Zn4": -0.21}, "mean_basin_volumes_Å3": {"Er": 16.9, "Zn": 15.1}}, "structure": {"cell": {"a": 8.816, "c": 12.934}, "sites": [["Er", "6c", 0, 0, 0.3349], ["Zn", "6c", 0, 0, 0.0996], ["Zn", "9d", 0.5, 0, 0.5], ["Zn", "18f", 0.2973, 0, 0], ["Zn", "18h", 0.1622, 0.8378, 0.4861]], "relaxed_in": "r²SCAN", "starting_structure": "a measured one from the Crystallography Open Database"}, "ground_state": {"method": "r²SCAN", "program": "our DFT code", "energy_above_hull_meV_per_atom": 0, "magnetic_order_without_4f_moments": "none"}, "run_times": {"this_property": ["Our DFT code, r²SCAN single point with Bader charges (19 atoms, 400 k-points): 25 s on 16 vCPUs (AMD EPYC)."]}}